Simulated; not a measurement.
{"formula": "Sr2Pb", "space_group": "Pnma", "property": "Bader charges", "method": {"name": "r²SCAN, with Bader's analysis of the density", "program": "our DFT code", "known_error": "In our tests on over 100 crystals, our DFT code's and VASP's mean charges of an element differed by 0.01 e in the median, and by about 0.3 e at most, in perchlorates, where our DFT code's match a calculation with all the electrons."}, "notes": ["Sites are numbered by element in the order of the structure's list, and are given only where an element's atoms differ by 0.05 e or more.", "A Bader charge is not an oxidation state: in a salt it's usually smaller, and in an alloy it also counts how the atoms share the space.", "Our own script averages the atoms' charges, and gives any maximum of the density on a bond between two like atoms of a non-metal or metalloid to those atoms.", "The values leave out spin–orbit coupling.", "The remaining notes are on the crystal's structure and ground state.", "The ground state's two gaps alone don't show whether spin–orbit coupling has inverted the bands.", "Without spin–orbit coupling, the gap in r²SCAN of a compound of Pb, Bi or Po can be far wider than the real one, as it is in PbTe and Bi₂Te₃.", "With spin–orbit coupling a gap in r²SCAN is usually too narrow, unless the bands are inverted, so it needn't be nearer the real one than the gap without."], "structure": {"cell": {"a": 8.518, "b": 5.429, "c": 10.152}, "sites": [["Sr", "4c", 0.0198, 0.25, 0.1797], ["Sr", "4c", 0.1548, 0.25, 0.575], ["Pb", "4c", 0.2517, 0.25, 0.895]], "relaxed_in": "r²SCAN", "starting_structure": "a measured one from the Crystallography Open Database"}, "values": {"mean_charges_e": {"Sr": 1.27, "Pb": -2.54}, "charges_of_unlike_sites_e": {"Sr1": 1.3, "Sr2": 1.25}, "mean_basin_volumes_Å3": {"Sr": 24.7, "Pb": 67.9}}, "ground_state": {"method": "r²SCAN", "program": "our DFT code", "energy_above_hull_meV_per_atom": 0, "magnetic_order": "none"}, "run_times": {"this_property": ["Our DFT code, r²SCAN single point with Bader charges (12 atoms, 90 k-points): 25 s on 4 vCPUs (AMD EPYC)."]}}